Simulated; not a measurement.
{"formula": "LuCoC", "space_group": "P4_2/mmc", "property": "relaxed structure and formation energy", "method": {"name": "r²SCAN", "program": "dft", "known_error": "On magnetic metals in our tests, it missed measured formation enthalpies by 0.08 eV per atom and volumes by 2% on average. Its competing phases and elements may have used any of our builds. Put on one zero, their energies agreed within 0.13 meV per atom in nine of ten, but about one magnetic run in fifty ended in another state."}, "notes": ["A learned potential took the relaxation's first steps, and DFT finished it. No distortion of lower symmetry was looked for, except any that an order of spins or orbitals brings, so the crystal may be unstable against one.", "The hull is built from a list of measured and predicted phases of these elements, in the same method. Most of those were relaxed by a learned potential and then loosely by DFT, which in a few left the potential's cell as it was.", "In our tests the cohesive energies of 22 transition metals missed by 0.4 eV per atom on average, and a compound carries its elements' errors in proportion.", "The states at the Fermi level are averaged over about 0.1 eV.", "The formation energy is relative to hcp Lu (ferromagnetic in r²SCAN, unlike the real metal; the moments lower that metal by about 25 meV per Lu atom), ferromagnetic fcc Co (lower in r²SCAN than its usual form) and graphite.", "r²SCAN puts the magnetic metals Cr, Fe and Co too low in energy beside many of their compounds, so one that has been made can seem unstable, most of all where that element is among its competing phases. In our tests, the formation energies of CoSb, Co₂P, Zr₂Co, HfCo₂, FeGe, FeSi and Cr₃Si lay about 0.1 to 0.2 eV per atom above measured ones, but those of Pt's alloys with Cr or Fe (CrPt₃, FePt, FePt₃ and Fe₃Pt) lay about as far below.", "r²SCAN can give a metal moments that are too large, or that the real one lacks, and can choose the wrong order."], "values": {"formation_energy_eV_per_atom": -0.392, "energy_above_hull_meV_per_atom": 0, "cohesive_energy_eV_per_atom": 5.95, "band_gap_eV": 0.0, "states_at_fermi_level_per_eV_per_atom": 0.34, "unenhanced_sommerfeld_coefficient_mJ_per_K2_per_mol_of_atoms": 0.8, "density_g_per_cm3": 9.55, "volume_Å3_per_atom": 14.25, "magnetic_order": "antiferromagnetic", "kind_of_order_is_decided_in_this_method": true, "net_moment_μB_per_formula_unit": 0.0, "dimensions_of_bonding": 3, "is_polar": false, "nearest_neighbours_Å": {"Co–C": 1.8, "Lu–C": 2.44}, "neighbours": {"Lu": "4 C at 2.44 Å, 8 Co at 3.03 Å and 2 Lu at 3.30 Å [LuC₄ tetrahedron, angles 95 to 117°]", "Co": "2 C at 1.80 Å (180° apart) and 8 Lu at 3.03 Å", "C": "2 Co at 1.80 Å (180° apart) and 4 Lu at 2.44 Å [CCo₂Lu₄ octahedron, angles 85 to 95°]"}, "shortest_distances_of_other_pairs_Å": {"Co–Co": 3.3}, "lowest_mixture_of_other_formulas": [{"formula": "Lu4Co2C5", "space_group": "Pmm2", "share_of_atoms": 0.394, "formation_energy_eV_per_atom": -0.428, "structure_is_by_analogy": true}, {"formula": "Lu6Co23", "space_group": "Fm-3m", "share_of_atoms": 0.33, "formation_energy_eV_per_atom": -0.156, "structure_is_by_analogy": true}, {"formula": "Lu15C19", "space_group": "P4/mnc", "share_of_atoms": 0.276, "formation_energy_eV_per_atom": -0.511, "structure_is_from": "the Materials Project"}], "energy_above_that_mixture_meV_per_atom": -31}, "structure": {"cell": {"a": 3.598, "c": 6.606}, "sites": [["Lu", "2e", 0, 0, 0.25], ["Co", "2b", 0.5, 0.5, 0], ["C", "2c", 0, 0.5, 0]], "relaxed_in": "r²SCAN", "before_relaxation": {"source": "a calculated one from the Materials Project", "space_group": "P4_2/mmc", "cell": {"a": 3.59, "c": 6.578}, "sites": [["Lu", "2e", 0, 0, 0.25], ["Co", "2b", 0.5, 0.5, 0], ["C", "2c", 0, 0.5, 0]]}}, "notes_on_the_results": {"notes": ["Through its 4 C, Lu shares edges with 2 Lu, and corners with 8 Lu (Lu–C–Lu 95 to 180°). That count leaves out Co.", "Learned potentials relaxed some other structures of this formula and put them higher, and DFT didn't calculate them. The nearest is in space group P4/mmm, and is estimated to lie about 75 meV per atom higher.", "The relaxed crystal is itself among the listed phases, one from the Materials Project, and the Materials Project or the COD lists a sample in its space group."]}, "run_times": {"relaxation_and_ground_state": ["r²SCAN single point, 9 runs: from 8 s (6 atoms, 100 k-points, spin-polarised) to 27 s (12 atoms, 256 k-points, spin-polarised, light settings) on 4 vCPUs (AMD EPYC), summing to 2.5 min.", "r²SCAN single point, 7 runs (spin-polarised): from 9 s (12 atoms, 256 k-points, light settings) to 20 s (24 atoms, 245 k-points) on 16 vCPUs (AMD EPYC), summing to 99 s.", "r²SCAN relaxation, 6 runs (spin-polarised): from 9 s (12 atoms, 216 k-points, 5 steps) to 30 s (24 atoms, 245 k-points, 6 steps) on 16 vCPUs (AMD EPYC), summing to 96 s.", "r²SCAN single point (12 atoms, 256 k-points, spin-polarised, light settings): 36 s on 16 vCPUs (AMD EPYC).", "r²SCAN single point with band energies (24 atoms, 245 k-points, bands at 70 k-points, spin-polarised): 69 s on 16 vCPUs (AMD EPYC).", "Together these used 90 vCPU-minutes."]}}